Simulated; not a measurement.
{"formula": "CaEu2IrO6", "space_group": "P2_1/c", "property": "Mössbauer parameters", "of": {"nucleus": "193Ir"}, "method": {"name": "r²SCAN", "program": "dft", "known_error": "These runs use the DFT code's usual PAW data, as the ground state did."}, "notes": ["The hyperfine field rests on the calculated magnetic order, leaves out its orbital and dipolar parts, which can be as large, and isn't given as a value. It has hardly been tested at this nucleus, and may be several times off.", "Spin–orbit coupling is left out, which can move the gradients at and beside Eu and Ir. In our tests it moved some heavy elements' by next to nothing, and Bi's in Bi₂Se₃ by over half.", "The gradients are those of the magnetic state, whose order, uneven filling of the orbitals or slight distortion can give a site a gradient or an asymmetry that the structure's symmetry forbids.", "The gradient at Ir depends on how its open d shell is filled, which spin–orbit coupling, left out here, can change. In our tests on four salts of Fe with nearly degenerate d orbitals, the splittings were mostly 1.6 to 3 times too large.", "The remaining notes are on the crystal's structure and ground state.", "r²SCAN can make the volume of a compound of divalent Eu 5% too small. It also binds trivalent Eu too weakly, by about 0.6 eV for each Eu atom beyond its usual error, in our test against measurement.", "The magnetic orders were compared without spin–orbit coupling, which is strong on Ir, and can change which is lowest.", "r²SCAN can give a metal moments that are too large, or that the real one lacks, and can choose the wrong order."], "caution": "The crystal's structure or ground state is in some doubt; see the notes after the results.", "values": {"sites": {"Ir": {"isomer_shift_mm_per_s": -0.38, "quadrupole_splitting_mm_per_s": -1.72, "Vzz_1e21_V_per_m2": -10.9, "asymmetry": 0.36, "Vzz_axis": "at 74° to its shortest bond (to O)", "contact_hyperfine_field_T": null}}}, "structure": {"cell": {"a": 5.585, "b": 5.862, "c": 9.744, "beta": 124.24}, "sites": [["Ca", "2a", 0, 0, 0], ["Eu", "4e", 0.2712, 0.0644, 0.7513], ["Ir", "2d", 0.5, 0, 0.5], ["O", "4e", 0.1529, 0.0461, 0.2687], ["O", "4e", 0.2687, 0.681, 0.0556], ["O", "4e", 0.3929, 0.2164, 0.0654]], "relaxed_in": "r²SCAN", "starting_structure": "a guess, made by putting other elements into another crystal's structure, and relaxing or resizing it with learned potentials"}, "ground_state": {"method": "r²SCAN", "program": "dft", "energy_above_hull_meV_per_atom": 14, "magnetic_order": "ferrimagnetic"}, "notes_on_the_results": {"notes": ["The parameters are for atoms at rest. Velocities are for the γ ray of 73 keV. The splitting has the sign of eQVzz, for the ground level's tabulated quadrupole moment Q of +751 mb (Stone, IAEA, INDC(NDS)-0833, 2021).", "At Ir the calculation gives a contact hyperfine field of +51.0 T, counted as positive along the crystal's net spin moment.", "By Löwdin's projections in the DFT code, Ir's d orbitals hold 6.83 electrons, and dxy + dx²−y² − (dxz + dyz)/2 − dz² is −0.15, with z along the axis of Vzz. These counts move charge from anions to cations, so they compare only between sites with like neighbours, and to about 0.03 electron. A positive imbalance makes Vzz more positive, but uneven p orbitals, which aren't counted, often outweigh it.", "The isomer shift is against Ir metal, from the density at the nucleus by a straight line that is fitted to the measured shifts of 7 sites. So few sites make the known error itself unsure, and five of them are complex ions, which we calculated in salts of our own choice.", "The remaining notes are on the crystal's structure and ground state.", "Its Eu has a moment of about 6 μB, which marks it as trivalent, or nearly so. The real trivalent ion has no moment in its ground state, since its orbital moment, which is left out here, cancels its spin. r²SCAN also puts its one empty majority-spin 4f level at or just above the Fermi level, which closes any real gap or makes it far too narrow.", "r²SCAN puts europium's filled 4f states too high, which often closes a gap, and then makes its magnetic order unreliable. In that functional the crystal's electrons nearly fill whole bands, so the real one may well be a semiconductor."]}, "run_times": {"this_property": ["r²SCAN single point with electric field gradients (20 atoms, 756 k-points, spin-polarised): 2.0 min on 16 vCPUs (Intel Xeon).", "r²SCAN single point with electric field gradients on a coarser k-mesh as a check (20 atoms, 350 k-points, spin-polarised): 93 s on 16 vCPUs (Intel Xeon).", "r²SCAN single point (20 atoms, 360 k-points, spin-polarised): 4.4 min on 16 vCPUs (Intel Xeon).", "Together these used 2.1 vCPU-hours."]}}